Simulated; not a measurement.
{"formula": "BiOSe", "space_group": "I4/mmm", "property": "large polarons", "method": {"name": "r²SCAN, by Fröhlich's model and Feynman's solution of it, from the band masses, the Born charges and the vibrations at Γ", "program": "dft", "known_error": "In our tests on six simple semiconductors and halides, the electrons' coupling lay within 20% of the value that follows from measurements in five (listed by Devreese, arXiv:cond-mat/0004497) and was half of it in CuCl (whose measured phonon we took from memory), and holes, edges of d or f bands and compounds of Pb, Bi or Po weren't tested."}, "notes": ["Spin–orbit coupling is left out. Where an edge is made of the levels of Bi or Se, other than s levels, it can change that carrier's mass severalfold, and the other values change with the mass.", "Masses are in electron masses, at the polar phonons' energy from each band edge, and α is the Fröhlich coupling. The model leaves out short-range forces, which can trap a carrier whatever its α.", "Here k is in the reciprocal vectors of the cell that is given.", "The remaining notes are on the crystal's structure and ground state.", "With spin–orbit coupling a gap in r²SCAN is usually too narrow, so it needn't be nearer the real one than the gap without."], "caution": "Some of these results are doubtful; see the notes after them.", "structure": {"cell": {"a": 3.994, "c": 15.541}, "sites": [["Bi", "4e", 0, 0, 0.1694], ["O", "4d", 0, 0.5, 0.25], ["Se", "4e", 0, 0, 0.4245]], "relaxed_in": "r²SCAN", "starting_structure": "a calculated one from the Alexandria database"}, "values": {"electron_frohlich_coupling": 0.928, "electron_polaron_binding_meV": 28, "electron_polaron_mass_m_e": 0.34, "hole_frohlich_coupling": null, "hole_polaron_binding_meV": null, "hole_polaron_mass_m_e": null, "mean_longitudinal_polar_phonon_meV": 30}, "ground_state": {"method": "r²SCAN", "program": "dft", "energy_above_hull_meV_per_atom": 39, "magnetic_order": "none"}, "notes_on_the_results": {"notes": ["ε∞ is 11.22 and ε₀ is 88.3, and 1/ε∞ − 1/ε₀, as a mean over directions, is 0.0755. The longitudinal polar modes that screen most lie between 14 and 56 meV. One mean stands for them only roughly.", "Electrons, at a point near k = (0, 0, 0.27): the conductivity mass is 0.29, and α uses ⟨√m⟩² = 0.31. Summed over the polar modes, α is 0.93, and with a mean phonon of 30 meV the length √(ħ/2mω) is 20.2 Å. The polaron is bound by 28.3 meV, and its mass is 0.34. By direction and band, the masses run from about 0.22 to 0.77 or more, so one mass stands for them only roughly. Another valley at a point near k = (0.26, 0.26, 1), 0.14 eV further from the gap, is left out.", "Holes, at a point near k = (0.45, 0, 0.06): the conductivity mass is 0.67, and α uses ⟨√m⟩² = 0.87. Summed over the polar modes, α is 1.56, and with a mean phonon of 30 meV the length √(ħ/2mω) is 12.0 Å. The polaron is bound by 47.8 meV, and its mass is 1.0. With the band's anisotropy, the coupling is taken to add to the polaron's mass as α = 2.11 would in a round band. By direction and band, the masses run from about 0.29 to 3.0 or more, so one mass stands for them only roughly. None of these numbers for the holes counts as a value, since in r²SCAN another valley at a point near k = (0.34, 0.15, 1), or a flat stretch of the band, lies within 0.05 eV of their edge, and the model leaves that out.", "With so narrow a calculated gap, ε∞ and a light band's mass can be far off, and the polarons' values with them.", "The remaining notes are on the crystal's structure and ground state.", "Spin–orbit coupling narrows the gap in r²SCAN little, if at all. In our tests on such compounds of Pb, Bi or Po, that gap was typically 20 to 30% narrower than HSE06's, which may itself be too wide."]}, "run_times": {"this_property": ["r²SCAN DFPT Γ-point phonons, permittivity and Born charges with their ground state (6 atoms, 243 k-points, 1,125-point k-mesh for the density and further k-points of its own for the field's response): 61 s on 16 vCPUs (AMD EPYC).", "r²SCAN DFPT Γ-point phonons with their ground state (6 atoms, 800 k-points): 54 s on 16 vCPUs (AMD EPYC).", "r²SCAN single point with band energies, 8 runs (6 atoms, 243 k-points): from 6 s (bands at 15 k-points) to 11 s (bands at 197 k-points) on 4 vCPUs (AMD EPYC), summing to 61 s.", "Together these used 35 vCPU-minutes."]}}